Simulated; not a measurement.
{"formula": "Sc4Ni2PdZn", "space_group": "R-3m", "property": "Bader charges", "method": {"name": "r²SCAN, with Bader's analysis of the density", "program": "our DFT code", "known_error": "In our tests on over 100 crystals, our DFT code's and VASP's mean charges of an element differed by 0.01 e in the median, and by about 0.3 e at most, in perchlorates, where our DFT code's match a calculation with all the electrons."}, "notes": ["A Bader charge is not an oxidation state: in a salt it's usually smaller, and in an alloy it also counts how the atoms share the space.", "Our own script averages the atoms' charges, and gives any maximum of the density on a bond between two like atoms of a non-metal or metalloid to those atoms.", "Electrons between the atoms, as in an electride, count as an atom's unless the density has a maximum there."], "values": {"mean_charges_e": {"Sc": 1.51, "Ni": -1.51, "Pd": -1.8, "Zn": -1.22}, "mean_basin_volumes_Å3": {"Sc": 11.2, "Ni": 21.8, "Pd": 25.3, "Zn": 21.5}}, "structure": {"cell": {"a": 4.57, "c": 22.386}, "sites": [["Sc", "6c", 0, 0, 0.1245], ["Sc", "6c", 0, 0, 0.3745], ["Ni", "6c", 0, 0, 0.248], ["Pd", "3a", 0, 0, 0], ["Zn", "3b", 0, 0, 0.5]], "relaxed_in": "r²SCAN", "starting_structure": "a calculated one from the Alexandria database"}, "ground_state": {"method": "r²SCAN", "program": "our DFT code", "energy_above_hull_meV_per_atom": 26, "magnetic_order": "none"}, "run_times": {"this_property": ["Our DFT code, r²SCAN single point with Bader charges (8 atoms, 864 k-points): 27 s on 4 vCPUs (AMD EPYC)."]}}